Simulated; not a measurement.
{"formula": "Ac2Pu2O7", "space_group": "Fd-3m", "property": "magnetic ordering temperature, exchange couplings and magnons", "method": {"name": "r²SCAN+U (U = 1 eV on Pu) fit to collinear orders' energies, with a classical Monte Carlo", "program": "The DFT code and UppASD 6.0.2", "known_error": "Our tests had too few crystals with such spins to give its error."}, "notes": ["The couplings are from the energies of collinear orders, with the relaxed crystal held. 10 runs were made, in cells of up to 44 atoms. The k-meshes have 16 to 27 points. The order's distortion, which is averaged out of the structure, is left out of these runs too. It lowers the calculated order, so the model can understate that order's stability and its ordering temperature.", "The Curie–Weiss temperature is much rougher than an ordering temperature, and can have the wrong sign where couplings compete.", "With the same couplings, quantum spins S would have mean-field and Curie–Weiss temperatures (S + 1)/S times as large as these classical ones.", "With a U the couplings and magnons may still be too strong. Classical spins order too low, which can hide that in the temperature.", "The remaining notes are on the crystal's structure and ground state.", "With spin–orbit coupling a gap in r²SCAN+U is usually too narrow, so it needn't be nearer the real one than the gap without.", "r²SCAN+U can choose the wrong magnetic order, or give one to a crystal that really has none."], "caution": "Some of these results are doubtful; see the notes after them.", "values": {"curie_temperature_K": null}, "structure": {"origin_choice": 2, "cell": {"a": 11.361}, "sites": [["Ac", "16c", 0, 0, 0], ["Pu", "16d", 0.5, 0.5, 0.5], ["O", "8a", 0.125, 0.125, 0.125], ["O", "48f", 0.4121, 0.125, 0.125]], "relaxed_in": "r²SCAN+U (U = 1 eV on Pu)", "starting_structure": "a calculated one from the Alexandria database"}, "ground_state": {"method": "r²SCAN+U", "program": "dft", "energy_above_hull_meV_per_atom": 0, "magnetic_order": "ferromagnetic"}, "notes_on_the_results": {"notes": ["The fit is too poor for any of the figures below to be given as a value. Such a misfit comes from couplings of more than two spins, from orbitals that are filled differently in different orders, or from longer couplings than could be fitted.", "They are fitted to E = −Σ J e·e over pairs of unit vectors, so a positive J favours parallel spins. There are 4 couplings, out to 8.0 Å, which take in those of longer bonds. Of the couplings, 3 are too small to tell from none, and taken as none. The fit misses the energies by 1.00 meV per spin, where those energies span 12 meV per spin. The spins are Pu 4.0 μB, by the orders' net moments. Spin–orbit coupling is left out, and the functional describes the f moments of Pu badly, so what follows may be far from the truth.", "The chief couplings in meV, each with the first atom's number of such neighbours: Pu–Pu +2.59 (6 at 4.02 Å).", "All of one atom's couplings add up to: Pu +15.5 meV.", "In the model this order is stable against every small turn, so no spiral, canting or other order lies lower.", "In a classical Monte Carlo (UppASD) it orders at 40 K, against 60 K in mean field. The Curie–Weiss temperature is +60 K for these classical spins.", "Magnons, by UppASD's linear spin-wave theory without anisotropy: their band is 10 meV wide, and the stiffness D of ħω = Dq² is 21 meV Å². That is an exchange stiffness A of 0.37 pJ/m.", "The remaining notes are on the crystal's structure and ground state.", "The ground state's moments on plutonium are the spins alone, without the orbital moments that spin–orbit coupling brings. The real moments on plutonium, and their order, may be quite different, or they may vanish.", "An order of the f orbitals shifts atoms by up to 0.03 Å, which is averaged out in the structure that is given."]}, "run_times": {"this_property": ["r²SCAN+U single point, with its SCF unconverged, 2 runs (22 atoms, 3×3×3 k-mesh, spin-polarised): 7.2 to 17 min each on 4 vCPUs (Intel Xeon).", "r²SCAN+U single point, 9 runs (spin-polarised): from 1.8 min (44 atoms, 18 k-points) to 67 min (44 atoms, 16 k-points) on 16 vCPUs (Intel Xeon), summing to 2.8 h.", "r²SCAN+U single point (22 atoms, 3×3×3 k-mesh, spin-polarised): 1.7 min on 4 vCPUs (Intel Xeon).", "UppASD, classical Heisenberg Monte Carlo temperature scan with the model's ground state and spin waves (4 spins and 12 couplings per cell, supercells of some thousands of spins): 22 s on 16 vCPUs (AMD EPYC).", "Together these used 46 vCPU-hours."]}}